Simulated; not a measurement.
{"formula": "Zr2Pt2GaSb", "space_group": "I-42d", "property": "point defect", "of": {"defect": "Ga vacancy"}, "method": {"name": "DD-RSH-CAM supercell at one k-point, with the atoms held where r²SCAN left them after a search in PBEsol, and corrected for its size", "program": "VASP 6.6.1, with our DFT code for the band gap and the permittivities, and pydefect 0.10.1 for the correction"}, "notes": ["Each charge's spin was chosen at a k-point that splits degenerate levels, and in PBEsol unless another came close there, so a higher one may be the true one.", "The remaining notes are on the crystal's structure and ground state.", "In an intermetallic compound, boride, carbide or silicide of a transition metal, the gap in r²SCAN can be too wide as well as too narrow.", "With spin–orbit coupling a gap in r²SCAN is usually too narrow, so it needn't be nearer the real one than the gap without."], "caution": "Some of these results are doubtful; see the notes after them.", "values": {"host_band_gap_eV": 1.22, "stable_charges": [1, 0, -1, -2, -3], "transition_levels": [{"charges": "+1/0", "above_valence_band_eV": 0.36, "below_conduction_band_eV": 0.85}, {"charges": "0/-1", "above_valence_band_eV": 0.71, "below_conduction_band_eV": 0.51}, {"charges": "-1/-2", "above_valence_band_eV": 0.82, "below_conduction_band_eV": 0.4}, {"charges": "-2/-3", "above_valence_band_eV": 0.98, "below_conduction_band_eV": 0.24}]}, "structure": {"cell": {"a": 6.292, "c": 12.567}, "sites": [["Zr", "8c", 0, 0, 0.2446], ["Pt", "8d", 0.2443, 0.25, 0.125], ["Ga", "4a", 0, 0, 0], ["Sb", "4b", 0, 0, 0.5]], "relaxed_in": "r²SCAN", "starting_structure": "a calculated one from the Open Quantum Materials Database"}, "ground_state": {"method": "r²SCAN", "program": "our DFT code", "energy_above_hull_meV_per_atom": 0, "magnetic_order": "none"}, "notes_on_the_results": {"notes": ["Charges from +3 to −3 were calculated, in a supercell of 60 atoms whose images lie 11.8 Å apart. There, at one mean-value k-point, away from Γ, VASP relaxed 17 defect structures with PBEsol, and then, with r²SCAN, the best at each charge that the defect held. A relaxation stops, often at its first step in the second functional, once it is predicted to gain under 4 meV more in the first or 8 meV in the second, and that gain is counted. One that runs out of steps may have up to 50 meV left. The size correction (after Kumagai and Oba) uses a static permittivity of 20.", "VASP then ran DD-RSH-CAM on seven of the defect's structures and on the perfect cell, with the atoms held. Those are the states that were stable in r²SCAN or might become so, and the hybrid hasn't tested any other charge. The valence-band top is the perfect cell's highest level, moved by r²SCAN's step from its k-point to the true top, and the gap of 1.2 eV is DD-RSH-CAM's by our DFT code. These values leave out spin–orbit coupling, which narrows the ground state's gap by 0.13 eV. DD-RSH-CAM's share of exact exchange falls from 100% at short range to 6% at long range, which is the inverse of the crystal's electronic permittivity, and is half way between at 0.4 Å. Where a band edge is made of d levels whose shell isn't full, DD-RSH-CAM's gap can be far too wide: by 1 to 3 eV in the monoxides from MnO to NiO (Liu et al., 2020, J. Phys.: Condens. Matter 32, 015502). In our tests it is 0.7 eV too wide in TiO₂, whose shell is empty, and in LiCoO₂, whose cobalt has no moment, it is 6.5 eV where HSE06 gives 4.2.", "A carrier is widely spread in the hybrid. In so small a cell its exchange with itself and the size correction then make its level too deep, so that isn't settled.", "A charge of +2 or +3 isn't counted, since its last carriers are probably the band's own, which only so small a cell holds near the defect.", "As the Fermi level rises through the gap, the defect's charge seems to go from +3 to +2, then +1, then 0, then −1, then −2, then −3. (+3/+2) isn't settled, and came out 0.08 eV above the valence-band top and 1.14 eV below the conduction-band bottom. (+2/+1) isn't settled, and came out 0.22 eV above the valence-band top and 1.00 eV below the conduction-band bottom. (+1/0) lies 0.36 eV above the valence-band top and 0.85 eV below the conduction-band bottom. (0/−1) lies 0.71 eV above the valence-band top and 0.51 eV below the conduction-band bottom. (−1/−2) lies 0.82 eV above the valence-band top and 0.40 eV below the conduction-band bottom. (−2/−3) lies 0.98 eV above the valence-band top and 0.24 eV below the conduction-band bottom.", "Counting from the valence-band top, the study from r²SCAN's energies, in HSE06's gap of 1.4 eV, has (0/−1) at 0.80 eV; (−1/−2) at 0.92 eV; (−2/−3) at 1.08 eV. That puts (0/−1) 0.60 eV, (−1/−2) 0.48 eV and (−2/−3) 0.32 eV below HSE06's conduction-band bottom. Not all of that study's levels are settled.", "At a charge of +1, with two unpaired electrons and 55% of the atoms' spin on four Zr and two Pt, its 4 nearest Pt (at first 2.70 Å away) move about 0.05 Å outwards, and its 6 nearest Zr (at first 3.07 to 3.15 Å away) move by under 0.05 Å on average. At a charge of 0, with three unpaired electrons, its 4 nearest Pt (at first 2.70 Å away) move about 0.05 Å outwards, and its 6 nearest Zr (at first 3.07 to 3.15 Å away) move by under 0.05 Å on average. At a charge of +2, with one unpaired electron and 56% of the atoms' spin on four Zr and one Pt, its 4 nearest Pt (at first 2.70 Å away) move about 0.05 Å outwards, and its 6 nearest Zr (at first 3.07 to 3.15 Å away) move about 0.05 Å outwards. At a charge of −1, with two unpaired electrons, its 4 nearest Pt (at first 2.70 Å away) move about 0.1 Å outwards, and its 6 nearest Zr (at first 3.07 to 3.15 Å away) move about 0.05 Å inwards. At a charge of +3, its 4 nearest Pt (at first 2.70 Å away) move about 0.05 Å outwards, and its 6 nearest Zr (at first 3.07 to 3.15 Å away) move about 0.05 Å outwards.", "At a charge of +3 and +2 a carrier has a wide orbital, which in so small a cell gains up to 0.11 eV too much by exchange with itself, so it may be bound that much less.", "This method has missed carriers that trap themselves on low-spin Co in its oxides, so it may miss one on Pt here, and a level near a band edge may in truth be deeper. That near the valence-band top, and at so high a charge, (+3/+2) and (+2/+1) may not lie in the gap at all, given the error of the correction for the cell's size. That near the conduction-band bottom, and at so high a charge, (−2/−3) may not lie in the gap at all, given the error of the correction for the cell's size.", "The charges −1 and −2 are stable by 0.08 eV at most, which is within this method's error, so they may not all be stable."], "on_the_method": {"known_error": "This sort of defect wasn't checked systematically, but donors' levels deeper than 0.1 eV were 0.4 eV from measured ones on average, and anion vacancies' 0.2 eV."}}, "run_times": {"this_property": ["Our DFT code, r²SCAN DFPT permittivity and Born charges with their ground state (12 atoms, 5×5×5 k-mesh, further k-points of its own for the field's response): 22 s on 16 vCPUs (AMD EPYC).", "Our DFT code, RPA@r²SCAN dielectric matrix at one q-point with its ground state (12 atoms, 4 k-points, 1,038 empty bands, 150 eV screening cutoff): 48 s on 16 vCPUs (Intel Xeon).", "Our DFT code, DD-RSH-CAM single point (12 atoms, 75 k-points): 42 s on 16 vCPUs (AMD EPYC).", "Our DFT code, DD-RSH-CAM's screened stand-in single point with band energies (12 atoms, 75 k-points, bands at 2 k-points): 76 s on 16 vCPUs (AMD EPYC).", "Our DFT code, r²SCAN single point (12 atoms, 36 k-points): 10 s on 4 vCPUs (AMD EPYC).", "Our DFT code, HSE06 single point with band energies (12 atoms, 75 k-points, bands at 2 k-points): 2.3 min on 16 vCPUs (AMD EPYC).", "Our DFT code, r²SCAN single point with band energies (12 atoms, 75 k-points, bands at 4 k-points): 13 s on 4 vCPUs (AMD EPYC).", "Our DFT code, r²SCAN DFPT Γ-point phonons, permittivity and Born charges with their ground state (12 atoms, 5×5×5 k-mesh, further k-points of its own for the field's response): 69 s on 16 vCPUs (AMD EPYC).", "pydefect, finite-size charge corrections, 26 runs: 2 to 3 s each on 4 vCPUs (AMD EPYC), summing to 54 s.", "Its runs, timed or not, include those on the perfect crystal, and the semilocal search for the defect's structures."]}}